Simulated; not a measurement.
{"formula": "Y2Ge2O7", "space_group": "P4_32_12", "property": "piezoelectric response", "method": {"name": "r²SCAN, from the Berry phases and stresses of strained cells, the Born charges and the vibrations at Γ, at 0 K", "program": "dft", "known_error": "In our tests of r²SCAN on three crystals like wurtzite, d₃₃ was 2 to 20% from the measured one, and a soft crystal's coefficients, or those whose electrons' and atoms' parts largely cancel, can be much further off."}, "notes": ["The coefficients are the independent ones of one domain, in Voigt's notation, with x along a and y in the plane of a and b. e is for a held strain, and d for a free crystal.", "The remaining notes are on the crystal's structure and ground state.", "A real form can lie above another if it is made at high pressure or temperature. DFT can also misrank two forms, as r²SCAN puts rutile above anatase, and hcp Co above bcc.", "The gap in r²SCAN is typically 20 to 30% too narrow, by our tests."], "caution": "Some of these results are doubtful; see the notes after them.", "values": {"largest_longitudinal_e_C_per_m2": 0.0, "largest_longitudinal_d_pC_per_N": 0.0, "largest_shear_d_pC_per_N": 1.9, "size_of_hydrostatic_d_pC_per_N": 0.0, "largest_longitudinal_g_mV_m_per_N": 0.0, "largest_thickness_coupling_k2_percent": 0.0, "largest_shear_thickness_coupling_k2_percent": 0.0, "largest_clamped_film_e31f_C_per_m2": 0.08, "largest_harvesting_figure_GPa": 0.1, "e_C_per_m2": {"e14": 0.08}, "d_pC_per_N": {"d14": 1.9}, "elastic_constants_GPa": {"C11": 264, "C12": 92.9, "C13": 84.0, "C33": 280, "C44": 42.4, "C66": 55.4}}, "structure": {"cell": {"a": 6.814, "c": 12.412}, "sites": [["Y", "8b", 0.1244, 0.3528, 0.385], ["Ge", "8b", 0.0994, 0.1525, 0.8696], ["O", "4a", 0.1959, 0.1959, 0], ["O", "8b", 0.0313, 0.0771, 0.6264], ["O", "8b", 0.0626, 0.6619, 0.3214], ["O", "8b", 0.1431, 0.3152, 0.205]], "relaxed_in": "r²SCAN", "starting_structure": "a measured one from the Crystallography Open Database"}, "ground_state": {"method": "r²SCAN", "program": "dft", "energy_above_hull_meV_per_atom": 8, "magnetic_order": "none"}, "notes_on_the_results": {"notes": ["Its symmetry allows a shear response alone, and no longitudinal one. Of e₁₄, +0.01 comes from the electrons with the atoms held, and +0.07 from the atoms' shifts, to which the vibration at 138 cm⁻¹ (47% Y, 27% O and 26% Ge, by kinetic energy) gives +0.09.", "A plate's most nearly longitudinal thickness vibration has a coupling k² of under 0.1%, however the plate is cut. A shear thickness vibration's k² is under 0.1% in any cut.", "In a film that its substrate holds in the plane, the transverse coefficient e₃₁,f, which is the charge on its faces for a stretch in the plane, is up to 0.08 C/m² in size, with the film's normal along (x, y, z) = (0.37, 0.92, 0.14). The harvesting figure e₃₁,f²/ε is up to 0.1 GPa, with the normal along (x, y, z) = (0.36, 0.92, 0.13), where the film's relative permittivity is 10.3.", "The largest shear coefficient of any cut is 1.9 pC/N in size, with the field along any direction normal to c, and the shear in the plane normal to the field. The crystal isn't polar, so an equal pressure on all sides gives no polarisation.", "No total e here reaches 0.1 C/m², and two programs' values can differ by 0.02 C/m², so e and the figures that follow from it are rough.", "The remaining notes are on the crystal's structure and ground state.", "The crystal lies 8 meV per atom above another structure of this formula, one from the Materials Project in space group Fd-3m."]}, "run_times": {"this_property": ["r²SCAN DFPT Γ-point phonons, permittivity and Born charges with their ground state (44 atoms, 16 k-points, 16-point k-mesh for the field's response in a reduced basis): 25 min on 16 vCPUs (AMD EPYC).", "r²SCAN single point with Berry-phase polarisation, 2 runs (44 atoms, 32 k-points): 3.6 to 4.2 min each on 4 vCPUs (AMD EPYC).", "r²SCAN single point with Berry-phase polarisation, 3 runs (44 atoms, 32 k-points): 71 s to 3.1 min each on 16 vCPUs (AMD EPYC), summing to 7.0 min.", "Together these used 9.0 vCPU-hours."]}}